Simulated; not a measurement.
{"formula": "VSnSb", "space_group": "Fmmm", "property": "magnetic moments under pressure", "method": {"name": "r²SCAN, from cells of slightly less and more volume with the shape and atoms relaxed, at 0 K", "program": "dft", "known_error": "In our tests of r²SCAN on three strongly magnetic metals, the net moment's fall with pressure was within 12% of the measured one in two of them, but three times too small in YFe₂, and in 29 crystals whose d ln m/d ln V was 1 or more, another meta-GGA found no magnetic order in half, and typically differed by a factor of two in the rest."}, "notes": ["r²SCAN can give V, Cr or Mn moments that are too large, or that the real metal lacks, and may then make it far too soft. In one test, on ten metals in which a third or more of the atoms were of those elements and had at least 1 μB, three bulk moduli were 24 to 43% below the measured ones, and the rest within 18%.", "The values leave out spin–orbit coupling.", "The remaining notes are on the crystal's structure and ground state.", "r²SCAN puts grey tin, the reference for Sn, about 0.1 eV per atom too far below white tin, the metal (against the real difference in Mehl et al., arXiv:2010.07168). So a metal's formation energy can be about 0.1 eV too high for each Sn atom, as our fit to measured intermetallics also finds, with a wide scatter. That changes its energy above the hull only where elemental Sn is a competing phase.", "r²SCAN can give a metal moments that are too large, or that the real one lacks, and can choose the wrong order.", "r²SCAN's large moments on V made several metals' volumes over 5% too large in our tests."], "values": {"log_moment_slope_with_log_volume": 2.25, "hydrostatic_bulk_modulus_GPa": 77.3}, "structure": {"cell": {"a": 5.588, "b": 9.225, "c": 9.669}, "sites": [["V", "8f", 0.25, 0.25, 0.25], ["Sn", "8h", 0, 0.1574, 0], ["Sb", "8i", 0, 0, 0.3466]], "relaxed_in": "r²SCAN", "starting_structure": "a calculated one, made by putting other elements into a structure from the Materials Project or the Crystallography Open Database and relaxing it with the learned potential PET-OMat"}, "ground_state": {"method": "r²SCAN", "program": "dft", "energy_above_hull_meV_per_atom": 68, "magnetic_order": "antiferromagnetic"}, "notes_on_the_results": {"notes": ["With 2% less and more volume (steps of 0.02 in ln V), and the shape and atoms relaxed, in the same magnetic order, the pressure changes by +1.62 and −1.47 GPa, which is a bulk modulus of 77.3 GPa. Each 1% of volume changes a by 0.45%, b by 0.24% and c by 0.31%.", "The integral of the spin density's size, which is 0.84 μB per atom, changes by −4.65% when squeezed and by +4.35% when stretched, so d ln m/d ln V is 2.25."]}, "run_times": {"this_property": ["r²SCAN relaxation in a fixed cell, 6 runs (12 atoms, 360 k-points, spin-polarised): from 24 s (2 steps) to 35 s (3 steps) on 16 vCPUs (AMD EPYC), summing to 3.0 min."]}}